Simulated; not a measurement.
{"subject": "Diffusion of one Bi adatom on monolayer h-BN", "series": ["Adatoms on monolayer h-BN, in which the adatom changes", "Bi adatoms on free-standing monolayers, in which the monolayer changes"], "substrate": "The cell has B₂₅N₂₅ and one adatom, in 12.50 × 12.50 Å at 60°, and is 15.5 Å high. The sheet is free-standing, with no atom held, and its unstrained r²SCAN+rVV10 lattice constant is 2.499 Å. The clean slab was relaxed in each semilocal method, also from one random shake, which found nothing lower by over 0.02 eV.", "method": {"r²SCAN+rVV10": "Plane-wave PAW in the DFT code, with a cutoff of 510 eV (the middle of a smooth one), 2 × 2 k-points centred on Γ, Gaussian smearing of 0.01 eV extrapolated to zero, and a dipole correction. Spin is collinear, with a free moment. Each site and saddle is converged to 0.03 eV/Å on DFT's own forces, and each saddle's DFT curvature along its path is negative or nearly zero, unless a doubt says otherwise. Forces had an SCF tolerance of 1e-6 eV an atom, which is looser than the default. Each energy had the default, and the program's search for lower electronic states.", "rev-vdW-DF2": "Converged in the same way at its own lattice constant (+0.4%), with a cutoff of 510 eV. r²SCAN+rVV10's points didn't give its barriers, so it had a search of its own, from those paths.", "PBEsol": "Converged in the same way at its own lattice constant (+0.2%), with a cutoff of 510 eV. r²SCAN+rVV10's points didn't give its barriers, so it had a search of its own, from those paths.", "HSE06+D3(BJ)": "Single points on r²SCAN+rVV10's structures, at 510 eV, with the search for lower electronic states. D3 has its published weights, under which its coefficients can jump along a path, so the barriers are HSE06's without it. Only each route's highest saddle was repeated.", "search": "The learned potential PET-MAD-S v1.6.0 and then PET-OMat-S v1.0.0 and then PET-OMAD-S v1.0.0, corrected to this case's 297 r²SCAN+rVV10 points, proposed the structures. From 6 unlike places it found 8 sites and traced 18 paths between sites. Exchange with the surface's atoms isn't covered. Every energy here is DFT's, but which sites a saddle joins, and the stability of each point in other directions, rest on that corrected potential.", "left_out": "The energies have no zero-point or thermal part, and no spin–orbit coupling. The cell is neutral, and the surface has no defects but those named."}, "known_errors": ["Against 87 measured barriers on flat faces, mostly of metals, r²SCAN+rVV10's median error is 26% (0.08 eV), more often too high than too low, which misses our mark of 20%. Between cases that share an adatom or a substrate and differ by over 0.1 eV, it has the right order in 169 of 186 pairs, with a mean error of 47% of the mean difference. The measurements have errors too, and those of different laboratories sometimes differ severalfold. Only 9 of them aren't on metals (Ge(001), Si(001), TiO2(110), graphene), and there the median error is 31% (0.09 eV), or 26% in PBEsol.", "Against 26 measured adsorption energies of metal atoms, nearly all on metals, r²SCAN+rVV10's median error is 26% (0.53 eV; always guessing the measured median gives 15%), and it binds too strongly in 21. That misses our mark of 10%.", "A harder search from other starts, begun on another potential, was made for 10 random cases of this sort. It changed 1 of 8 barriers by over 0.03 eV (+0.03 eV), and 1 more had a value in only one of the searches. Rearranged structures are only met by chance, and it met one over 0.1 eV below the usual search's lowest in none of those cases. In one its lowest site was 0.4 eV (15%) higher.", "In 5 random cases on sheets, a wider cell changed barriers by a mean of 0.01 eV (2% of their mean size) and at most 0.02 eV, and adsorption energies by a mean of 0.03 eV (1% of their mean size) and at most 0.08 eV. In 1 case the larger cell gave no barrier."], "meanings": "An adsorption energy is from the clean slab and the free atom, and is negative where the atom binds. A barrier for hopping is the highest saddle on the lowest route that was found from the adatom's lowest site to a copy of it, less that site's energy. A structure counts as rearranged, and not as a site, if an atom of the slab has left its place, or if the adatom lies over 2 Å below where it would touch the slab from above (by covalent radii).", "doubts": ["Some of these results are doubtful; see the notes after them."], "energies_eV": {"adsorption energy": {"r²SCAN+rVV10": -0.18, "rev-vdW-DF2": -0.183, "PBEsol": -0.048, "HSE06+D3(BJ)": -0.269}}, "not_found": ["r²SCAN+rVV10 has no barrier for hopping in the easiest direction, as it didn't converge on the starting site.", "rev-vdW-DF2 has no barrier for hopping in the easiest direction, as it didn't converge on the starting site.", "PBEsol has no barrier for hopping in the easiest direction, as it didn't converge on the starting site."], "agreement_between_methods": ["The adsorption energy spans 0.221 eV among these 4 methods, or 130% of their mean size.", "They agree on the sign of each energy that more than one of them gives."], "sites_and_saddles_in_r²SCAN+rVV10": {"lowest site": {"place": "the site above B", "nearest_neighbours_A": "1 B at 3.63, 1 N at 3.90, 2 N at 3.91", "height_over_the_clean_slab's_outermost_atom_A": 3.6, "most_displaced_atom_of_the_slab": "B, by 0.03 Å", "adatom's_Bader_charge_e": 0.03, "adatom's_Hirshfeld_moment_muB": 2.84, "cell's_moment_muB": 3.0, "highest_filled_and_lowest_empty_level_at_the_sampled_k_points_from_the_vacuum_eV": {"r²SCAN+rVV10": [-5.41, -2.76], "HSE06+D3(BJ)": [-5.67, -2.84]}, "atoms_around_the_adatom_A": "Bi 0.00 0.00 0.00; B 0.02 0.00 -3.63; N -1.23 0.72 -3.63; N 0.02 -1.44 -3.63; N 1.27 0.72 -3.63; B -2.48 0.00 -3.61; B -1.23 2.17 -3.61; B -1.23 -2.16 -3.62; B 1.27 -2.16 -3.61; B 1.27 2.17 -3.61; B 2.52 0.00 -3.61"}, "other site 1": {"energy_over_the_lowest_site_eV": 0.0, "place": "0.3 Å from the site above B", "nearest_neighbours_A": "1 B at 3.64, 1 N at 3.80, 1 N at 3.97, 1 N at 3.98, 1 B at 4.23, 1 B at 4.24", "height_over_the_clean_slab's_outermost_atom_A": 3.6, "most_displaced_atom_of_the_slab": "N, by 0.04 Å", "adatom's_Bader_charge_e": 0.03, "adatom's_Hirshfeld_moment_muB": 2.84, "cell's_moment_muB": 3.0, "highest_filled_and_lowest_empty_level_at_the_sampled_k_points_from_the_vacuum_eV": {"r²SCAN+rVV10": [-5.41, -2.77]}, "atoms_around_the_adatom_A": "Bi 0.00 0.00 0.00; B -0.31 -0.15 -3.63; N 0.94 0.57 -3.63; N -0.31 -1.60 -3.62; N -1.56 0.57 -3.62; B 2.19 -0.15 -3.61; B 0.94 2.01 -3.61"}, "other site 2": {"energy_over_the_lowest_site_eV": 0.001, "place": "a hexagon's centre", "nearest_neighbours_A": "3 B at 3.84, 1 N at 3.84, 2 N at 3.85, 3 N at 4.56, 3 B at 4.56", "height_over_the_clean_slab's_outermost_atom_A": 3.52, "most_displaced_atom_of_the_slab": "N, by 0.05 Å", "adatom's_Bader_charge_e": 0.03, "adatom's_Hirshfeld_moment_muB": 2.83, "cell's_moment_muB": 3.0, "highest_filled_and_lowest_empty_level_at_the_sampled_k_points_from_the_vacuum_eV": {"r²SCAN+rVV10": [-5.4, -2.77]}, "atoms_around_the_adatom_A": "Bi 0.00 0.00 0.00; B 0.00 -1.45 -3.55; B -1.25 0.72 -3.56; B 1.25 0.72 -3.56; N -1.25 -0.72 -3.56; N 1.25 -0.72 -3.56; N 0.00 1.44 -3.57"}}, "in_the_other_searches": {"rev-vdW-DF2": {"lowest site": {"place": "a hexagon's centre", "nearest_neighbours_A": "3 B at 3.91, 3 N at 3.92, 3 N at 4.64, 3 B at 4.64", "size_of_the_adatom's_moment_muB": 2.83}}, "PBEsol": {"lowest site": {"place": "the site above B", "nearest_neighbours_A": "1 B at 3.68, 1 N at 3.91, 1 N at 3.98, 1 N at 4.00, 1 B at 4.37, 1 B at 4.39", "size_of_the_adatom's_moment_muB": 2.84}}}, "clean_surface": {"band_edges_on_a_Γ_centred_3x3_mesh_from_the_vacuum_eV": {"r²SCAN+rVV10": [-6.04, -0.84], "HSE06+D3(BJ)": [-6.57, -0.9]}, "the_same_at_the_k_points_of_the_adatom's_runs,_which_can_miss_the_edges": {"r²SCAN+rVV10": [-6.23, -0.84], "HSE06+D3(BJ)": [-6.77, -0.9]}}, "free_atom": {"moment_muB": {"r²SCAN+rVV10": 3.0, "rev-vdW-DF2": 3.0, "PBEsol": 3.0, "HSE06+D3(BJ)": 3.0}}, "notes_on_the_results": {"doubts": ["The search in r²SCAN+rVV10 ended with a site or path that DFT hadn't converged and that might change a barrier."]}, "run_times": ["r²SCAN+rVV10 scan of a sheet's lattice constant in the DFT code (2 atoms): 7 s on 8 vCPUs (AMD EPYC).", "r²SCAN+rVV10 relaxation of a clean slab (50 atoms): 38 s on 16 vCPUs (AMD EPYC).", "search for sites and paths on the learned potential PET-MAD-S v1.6.0 (51 atoms): 84 s on 8 vCPUs (AMD EPYC).", "r²SCAN+rVV10 single points that steer the search in the DFT code, 10 runs (51 atoms): 11 to 22 s each on one H100.", "search for sites and paths on the learned potential PET-OMat-S v1.0.0, corrected to the DFT points so far, 6 runs (51 atoms): 146 to 3,358 s each on 8 vCPUs (AMD EPYC, Intel Xeon).", "r²SCAN+rVV10 points that settle a minimum, and its search for lower states, in the DFT code, 11 runs (51 atoms): 47 to 124 s each on one H100.", "r²SCAN+rVV10 points that settle a saddle, and its search for lower states, in the DFT code, 15 runs (51 atoms): 29 to 137 s each on one H100.", "search for sites and paths on the learned potential PET-OMat-S v1.0.0, corrected to the DFT points so far, 3 runs (51 atoms): 869 to 1,250 s each on 16 vCPUs (AMD EPYC, Intel Xeon).", "search for sites and paths on the learned potential PET-OMAD-S v1.0.0, corrected to the DFT points so far, 29 runs (51 atoms): 232 to 1,680 s each on 8 vCPUs (AMD EPYC, Intel Xeon).", "r²SCAN+rVV10 single point of a clean slab, with the search for lower states, in the DFT code (50 atoms): 35 s on 16 vCPUs (AMD EPYC).", "r²SCAN+rVV10 states of a free atom in the DFT code (1 atoms): 66 s on 8 vCPUs (AMD EPYC).", "r²SCAN+rVV10 single point of a clean slab, for its band edges, in the DFT code (50 atoms): 6 s on one H200.", "rev-vdW-DF2 scan of a sheet's lattice constant in the DFT code (2 atoms): 8 s on 8 vCPUs (AMD EPYC).", "rev-vdW-DF2 relaxation of a clean slab, 2 runs (50 atoms): 7 to 60 s each on 16 vCPUs (AMD EPYC).", "rev-vdW-DF2 single point of a clean slab, with the search for lower states, in the DFT code (50 atoms): 23 s on 16 vCPUs (AMD EPYC).", "rev-vdW-DF2 states of a free atom in the DFT code (1 atoms): 38 s on 8 vCPUs (AMD EPYC).", "rev-vdW-DF2 points that settle a minimum, and its search for lower states, in the DFT code, 13 runs (51 atoms): 43 to 125 s each on one H100.", "rev-vdW-DF2 single points that steer the search in the DFT code, 6 runs (51 atoms): 10 to 14 s each on one H100.", "rev-vdW-DF2 points that settle a saddle, and its search for lower states, in the DFT code, 21 runs (51 atoms): 41 to 146 s each on one H100.", "PBEsol scan of a sheet's lattice constant in the DFT code (2 atoms): 7 s on 8 vCPUs (AMD EPYC).", "PBEsol relaxation of a clean slab, 2 runs (50 atoms): 7 to 28 s each on 16 vCPUs (AMD EPYC).", "PBEsol single point of a clean slab, with the search for lower states, in the DFT code (50 atoms): 20 s on 16 vCPUs (AMD EPYC).", "PBEsol states of a free atom in the DFT code (1 atoms): 16 s on 8 vCPUs (AMD EPYC).", "PBEsol points that settle a minimum, and its search for lower states, in the DFT code, 13 runs (51 atoms): 32 to 97 s each on one H100.", "PBEsol single points that steer the search in the DFT code, 4 runs (51 atoms): 13 to 23 s each on one H100.", "PBEsol points that settle a saddle, and its search for lower states, in the DFT code, 15 runs (51 atoms): 31 to 283 s each on one H100.", "HSE06+D3(BJ) single point of a clean slab, with the search for lower states, in the DFT code (50 atoms): 27 s on one H200.", "HSE06+D3(BJ) states of a free atom in the DFT code (1 atoms): 33 s on 8 vCPUs (AMD EPYC).", "HSE06+D3(BJ) single point of a clean slab, for its band edges, in the DFT code (50 atoms): 14 s on one H200.", "HSE06+D3(BJ) single points, with the search for lower states, in the DFT code (51 atoms): 21 s on one H100."]}